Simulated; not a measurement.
{"formula": "Sr2Cu3O5", "space_group": "Immm", "property": "orbital make-up of the electronic states", "method": {"name": "r²SCAN, with Löwdin's projections of the states", "program": "our DFT code", "known_error": "In our tests on 61 crystals, our DFT code and VASP agreed within 0.05 eV on a centre and 1 point on a share nine times in ten, but another choice of orbitals often changes a share by 10 to 60% of itself, and typically moves a centre by 0.1 eV, or by 0.3 for an early metal's d and 0.7 for a metal's p."}, "notes": ["Our DFT code projects the states on free atoms' orbitals, made orthogonal by Löwdin's method, and our own script averages over energy, so counts and shares are approximate.", "A shell's centre is the mean energy of the middle 80% of its filled states, over all its element's atoms, and its marks are the means around their 10% and 90% points. Its count includes its share of the bonds, so a formally empty shell has one too.", "What a shell has below the lowest energy that is counted, as in the 2s bands of N, O and F, is left out, so its count can be short.", "Energies are from the valence-band top, and states are counted down to −12 eV. A shell may have gaps between its marks, so its centre is a mean and needn't be a level. Weight in a distant band can pull a mark far out, and the centre too.", "The shares of the highest filled and the lowest empty state are means over any states that are degenerate with them. Those within 0.3 eV can differ, since a flatter band nearby can outweigh that state.", "The rest of the states lies in shells that aren't named, such as most elements' outer s, or in no orbital, as between the atoms. Most metals' empty p shells aren't projected on, so their neighbours' counts and shares take in part of that weight.", "The empty d shell of Sr is projected on for the shares, and not for the counts.", "The d shell of Sr is wide enough to take in part of the neighbours' states, so its weight in the filled states can be too high.", "The remaining notes are on the crystal's structure and ground state.", "A real form can lie above another if it is made at high pressure or temperature. DFT can also misrank two forms, as r²SCAN puts rutile above anatase, and hcp Co above bcc.", "r²SCAN can choose the wrong magnetic order, or give one to a crystal that really has none."], "caution": "The crystal's structure or ground state is in some doubt; see the notes after the results.", "values": {"filled_shells": {"Cu 3d": {"electrons_per_atom": 9.3, "centre_eV": -2.57, "lower_mark_eV": -4.8, "upper_mark_eV": -0.9}, "O 2p": {"electrons_per_atom": 5.2, "centre_eV": -3.14, "lower_mark_eV": -5.5, "upper_mark_eV": -0.8}}, "shares_within_0.3_eV_of_the_valence_band_top_percent": {"Cu 3d": 48, "O 2p": 48, "Sr 4d": 1, "the rest": 4}, "shares_within_0.3_eV_of_the_conduction_band_bottom_percent": {"Cu 3d": 59, "O 2p": 29, "Sr 4d": 1, "the rest": 10}, "shares_of_the_highest_filled_state_percent": {"O 2p": 49, "Cu 3d": 46, "the rest": 5}, "shares_of_the_lowest_empty_state_percent": {"Cu 3d": 58, "O 2p": 27, "Sr 4d": 1, "the rest": 13}}, "structure": {"cell": {"a": 3.409, "b": 3.902, "c": 18.587}, "sites": [["Sr", "4i", 0, 0, 0.3941], ["Cu", "2a", 0, 0, 0], ["Cu", "4i", 0, 0, 0.2112], ["O", "2d", 0.5, 0, 0.5], ["O", "4i", 0, 0, 0.1039], ["O", "4j", 0.5, 0, 0.2823]], "relaxed_in": "r²SCAN", "starting_structure": "a calculated one from the Materials Project"}, "ground_state": {"method": "r²SCAN", "program": "our DFT code", "energy_above_hull_meV_per_atom": 46, "magnetic_order": "antiferromagnetic"}, "notes_on_the_results": {"notes": ["The remaining notes are on the crystal's structure and ground state.", "Another structure of this formula, one from the Materials Project in space group Cmmm, lies 38 meV per atom below the crystal.", "Without a U, the gap in r²SCAN of a compound with moments on an open d shell can be several times too narrow."]}, "run_times": {"this_property": ["Our DFT code, r²SCAN single point with density of states, 2 runs (20 atoms, 6×6×6 k-mesh, 11×11×11 k-mesh for the density of states, spin-polarised): 87 to 88 s each on 16 vCPUs (AMD EPYC).", "Of these, the runs added for the analysis of the shells used 23 vCPU-minutes.", "Of these, the runs added for the analysis of the band edges used 23 vCPU-minutes."]}}